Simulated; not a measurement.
{"property": "XPS core-level shifts at a defect", "host": "bulk 2H-MoS₂", "formula": "MoS2", "space_group": "P6_3/mmc", "defect": "F on a site of S next to Ta on a site of Mo", "symbol": "F_S–Ta_Mo(0)", "charge": 0, "series": ["Core-level shifts of Ta in bulk 2H-MoS₂", "Core-level shifts of F in bulk 2H-MoS₂", "Core-level shifts of the host's atoms around a guest on a site of S next to Ta on a site of Mo in bulk 2H-MoS₂"], "method": "Every value is calculated by DFT, and not measured, in the plane-wave PAW program VASP 6.6.1. The cell has 120 sites, on the measured lattice (Physical Review B 65, 0921051, 2002), with one mean-value k-point, a cutoff of 410 eV and the PAW files F, Mo_sv, S_GW and Ta_pv. The start is the lowest state of this charge in an earlier search of many sites, shapes and spins, in r²SCAN and HSE06. Its relaxation is in the meta-GGA r²SCAN, as a closed shell. That state's bonds, charges and core levels are used to choose at most three atoms, within 5.5 Å of the defect. On that structure, r²SCAN, the screened hybrid HSE06 and the GGA PBEsol give each one's binding energy as the difference of two total energies (ΔSCF), without and with a whole core hole. Its electron leaves the cell, the valence electrons relax, and the atoms and the other core electrons are held. The hole has no spin, and there is no spin–orbit coupling. Such an energy holds a constant of the PAW file, so only its shift is given, from a reference in the same supercell. Our own code aligns each cell with the perfect one by its far atoms' core levels, and takes out the potential of a charged defect's images, as Kumagai and Oba's point charges (Phys. Rev. B 89, 195205) in the crystal's calculated static permittivity. Bader charges are from critic2, with the smooth valence density summed in the whole density's basins, so they can differ from all-electron ones. The warm-ups start from neutral atoms' density, which in a charged cell draws a harmless warning from VASP's mixer (BRMIX).", "definitions": "A positive shift is to a higher binding energy. It's that between two peaks of one sample, with one Fermi level, in the limit of few defects. A defect that moves the Fermi level also moves all the peaks together, which isn't counted. A charged defect's own potential is counted, with no screening by free carriers or by a nearby defect of the other sign. The initial-state part is from the Kohn–Sham core level in the ground state, and the screening part is the rest, which is negative where the electrons screen the hole better than at the reference. The final state is the one that an SCF with a closed shell reached, and there are no satellites, widths or intensities. Few atoms lie beside a dilute defect, so a shift doesn't show that its peak could be seen. A small v is a vacancy.", "lab_check": "This method missed its lab check, whose mark was a mean miss of 25%. On 36 shifts of a host's atom with one or two known bonds changed, r²SCAN's mean miss was 0.63 eV, or 56% of the measured shifts' mean size (59% in HSE06 and 52% in PBEsol). Of the 34 that were measured at 0.3 eV or more, it gave 33 the right sign and 1 almost no shift, but it gave the smaller shift of Si–H in silicon the wrong sign. All are lines of O, C, Si, Ge or As, so no metal's line was checked, and none was measured at a lone defect in a bulk crystal. They are of the same bond at a surface, at an interface or in a film, where its strain, screening and charge differ. Our shift was too large in 13 of the 14 where our defect was charged (mostly O–H), and too small in 15 of the 22 where it was neutral. On 6 shifts between two forms of a guest, mostly in heavily doped or implanted samples, r²SCAN's mean miss was 2.55 eV (89%), with every sign right. Most of that miss is from two shifts in SiO₂ between forms of opposite charge, which it made about 2.5 times too large.", "known_error": "In our tests in r²SCAN, a cell about twice as large moved 35 shifts at 16 charged defects by a mean 0.02 eV (1.5% of their mean size) and at most 0.08, and 12 shifts at 6 neutral ones by a mean 0.04 eV (6%) and at most 0.15, at a deep defect in silicon. A cutoff of 600 eV with harder PAW files for the light elements moved 20 shifts by a mean 0.01 eV (0.7%). Like atoms' core levels in the perfect cells differ by up to 0.04 eV, and mostly by under 0.01, so a shift of under 0.1 eV means little. Searching 61 defects again, with three times the random moves, found a lower state at 7 of their 183 stable charges (4%).", "notes": ["In our test on one pair of gas molecules, the frozen core of this PAW file for Ta made the Ta 4f shift 16% larger than all-electron ΔSCF's in PySCF.", "In our tests on a few gas molecules, the frozen core of this PAW file for S made S 2p shifts about 6% larger than all-electron ΔSCF's in PySCF."], "lines": [{"line": "Ta 4f", "atom": "Ta1", "which": "the defect's own Ta", "neighbours_in_r²SCAN": "1 F at 2.19 Å and 5 S at 2.41 to 2.43 Å", "Bader_charge_in_r²SCAN_e": 1.82, "against": "the line of Ta_Mo(-1) in the same crystal", "shift_eV": {"r²SCAN": 0.83, "HSE06": 0.87, "PBEsol": 0.8}, "agreement_between_methods": "The three methods agree on the sign. They span 0.07 eV, or 8% of their mean size.", "parts_in_r²SCAN_eV": {"initial_state": 0.85, "screening": -0.02}, "alignment_and_images_included_in_r²SCAN_eV": 0.21, "reference_sites_in_r²SCAN": [{"neighbours": "6 S at 2.44 Å", "Bader_charge_e": 1.75}]}, {"line": "F 1s", "atom": "F2", "which": "the defect's own F", "neighbours_in_r²SCAN": "1 Ta at 2.19 Å, 2 Mo at 2.22 to 2.23 Å and 1 S at 2.81 Å", "Bader_charge_in_r²SCAN_e": -0.73, "against": "the line of F_S(-1) in the same crystal", "shift_eV": {"r²SCAN": 2.34, "HSE06": 2.42, "PBEsol": 2.28}, "agreement_between_methods": "The three methods agree on the sign. They span 0.14 eV, or 6% of their mean size.", "parts_in_r²SCAN_eV": {"initial_state": 2.09, "screening": 0.25}, "alignment_and_images_included_in_r²SCAN_eV": 0.21, "reference_sites_in_r²SCAN": [{"neighbours": "2 Mo at 2.16 Å and 2 S at 2.80 Å", "Bader_charge_e": -0.73}]}, {"line": "S 2p", "atom": "S8", "which": "the S whose bonds the defect changes most, or one of several such, which is on or near a site of its own, 2.4 Å from the nearest part of the defect", "neighbours_in_r²SCAN": "2 Mo at 2.41 to 2.42 Å and 1 Ta at 2.43 Å", "Bader_charge_in_r²SCAN_e": -0.72, "against": "the line of S in the perfect crystal", "shift_eV": {"r²SCAN": -0.19, "HSE06": -0.2, "PBEsol": -0.2}, "agreement_between_methods": "The three methods agree on the sign. They span 0.01 eV, or 5% of their mean size.", "parts_in_r²SCAN_eV": {"initial_state": -0.28, "screening": 0.09}, "alignment_and_images_included_in_r²SCAN_eV": -0.1, "reference_sites_in_r²SCAN": [{"neighbours": "3 Mo at 2.40 Å", "Bader_charge_e": -0.63}]}], "structure_in_r²SCAN": {"shape": "One Ta lies on a 6-fold site of Mo, with 1 F at 2.19 Å and 5 S at 2.41 to 2.43 Å. One F lies 0.33 Å from a 3-fold site of S, with 1 Ta at 2.19 Å, 2 Mo at 2.22 to 2.23 Å and 1 S at 2.81 Å. Those two atoms are 2.19 Å apart.", "largest_force_eV_per_Å": 0.02, "triplet_above_the_closed_shell_at_this_structure_and_k_point_eV": 1.17, "nearest_and_most_shifted_atoms": {"columns": "atom, x, y and z (Å from the defect's middle), Bader charge (e), and initial-state shift (eV; F 1s, Mo 3d, S 2p and Ta 4f) from its own site in the perfect crystal, or for one of the defect's own atoms from its reference", "rows": ["Ta1 0.783 0.453 0.622 +1.82 +0.85", "F2 -0.783 -0.453 -0.622 -0.73 +2.09", "Mo3 -0.801 -2.296 0.622 +1.27 +0.24", "Mo4 -2.390 0.455 0.621 +1.27 +0.23", "S5 0.798 2.305 2.170 -0.71 -0.23", "S6 2.396 -0.456 2.171 -0.71 -0.23", "S7 -0.822 -0.474 2.186 -0.72 -0.21", "S8 0.765 2.281 -0.974 -0.72 -0.28", "S9 2.360 -0.477 -0.973 -0.72 -0.27", "S10 0.768 -3.185 -0.954 -0.63 +0.04", "S11 -2.377 2.257 -0.956 -0.63 +0.04", "S12 -3.933 -0.457 -0.960 -0.63 +0.06", "S13 -2.362 -3.181 -0.958 -0.63 +0.07", "Mo14 -0.820 3.192 0.600 +1.23 -0.07", "Mo15 2.358 -2.302 0.603 +1.23 -0.07", "Mo16 2.374 3.207 0.581 +1.24 -0.12", "S17 -2.362 -3.218 2.158 -0.61 +0.14"]}, "references": {"F_S(-1)": "One F lies 0.46 Å from a 3-fold site of S, with 2 Mo at 2.16 Å and 2 S at 2.80 Å.", "Ta_Mo(-1)": "One Ta lies on a 6-fold site of Mo, with 6 S at 2.44 Å."}, "primitive_cell_Å": ["3.1690 0.0000 0.0000", "-1.5845 2.7444 0.0000", "0.0000 0.0000 12.3240"], "supercell_matrix": [[4, 0, 0], [0, -1, -1], [3, 5, 0]], "nearest_image_Å": 12.7}, "run_times": ["r²SCAN relaxation in VASP, with core levels and a triplet's single point, 3 runs (120 atoms): 622 to 815 s each on 16 vCPUs (AMD EPYC, Intel Xeon).", "r²SCAN relaxation of the perfect cell in VASP, with core levels (120 atoms): 295 s on 16 vCPUs (AMD EPYC).", "r²SCAN single point in VASP, and its Bader charges in critic2, 4 runs (120 atoms): 281 to 639 s each on 16 vCPUs (AMD EPYC, Intel Xeon).", "r²SCAN single points without a core hole and with each, in VASP, from a semilocal warm-up, 4 runs (120 atoms): 456 to 836 s each on 16 vCPUs (AMD EPYC).", "HSE06 single point without a core hole, in VASP, from a semilocal warm-up, 4 runs (120 atoms): 966 to 1,558 s each on 16 vCPUs (AMD EPYC, Intel Xeon).", "HSE06 single point with a core hole, in VASP, from a semilocal warm-up, 6 runs (120 atoms): 1,135 to 1,401 s each on 16 vCPUs (AMD EPYC, Intel Xeon).", "PBEsol single points without a core hole and with each, in VASP, from a semilocal warm-up, 4 runs (120 atoms): 191 to 1,880 s each on 16 vCPUs (AMD EPYC, Intel Xeon).", "PBEsol single point without a core hole, in VASP, from a semilocal warm-up (120 atoms): 118 s on 16 vCPUs (AMD EPYC)."]}